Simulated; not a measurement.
{"step": "Si• + HCl → Si–Cl + H", "site": "a dangling bond on Si, backed by three Si", "place": "0.8 Å into the Si from interface 2, Si(001) under SiO₂", "stack": "SiO₂ on Si(001) (model 3)", "series": ["a molecule that passivates one dangling bond and frees an H atom (at H110, a dangling bond on Si, backed by three Si) in a stack of SiO₂ on Si(001) (model 3), by the molecule", "the step X• + HCl → X–Cl + H (X is the site's own atom), at the dangling bonds in a stack of SiO₂ on Si(001) (model 3)", "X• + HCl → X–Cl + H (X is the site's own atom), at the dangling bond that H110 leaves in a stack of SiO₂ on Si(001) (model 3), and in stacks of the same bonding, by the channel's share of Ge"], "model": "The clean cell has 208 atoms and is 10.9 × 10.9 Å in the plane. It repeats 18 Å of Si and 12 Å of amorphous SiO₂, with no vacuum. In the plane the Si has r²SCAN's lattice constant (a = 5.444 Å). The film is one small, fully bonded network of about 2.2 g/cm³, which stands in for the glass. The channel's atoms with one, two and three bonds to O number 2, 5 and 2 at interface 1, and 2, 5 and 0 at interface 2. The cell is one of 48 networks that were annealed by switching bonds under a model of springs, with six H atoms on chosen sorts of site. The learned potential PET-MAD relaxed the lowest, and r²SCAN chose among eight for a low energy, a clean gap, a small field in the channel and a usual density. The cell was aged until 47 anneals and pushes with PET-MAD proposed nothing that r²SCAN put 0.01 eV lower. r²SCAN then relaxed its atoms and its period. A real interface has many local structures, and this is only one. The disorder of so small a cell leaves a built-in field of about 0.5 V/nm in the film, in HSE06, which shifts its levels with depth.", "method": "Plane-wave PAW DFT in our DFT code, with waves that fade out about a cutoff of 510 eV and end at 561, the one k-point (¼, ¼, ¼) and 0.01 eV of Gaussian smearing. A model of springs sketched routes for this step, with its possible partners and the sides from which they meet. A learned potential followed those, and proposed 3 routes. The meta-GGA r²SCAN took a single point at each one's top, and relaxed the ends of each, with all atoms free in a fixed lattice. It ran a climbing-image nudged elastic band of five inner images on 2 of them, and the one with about the lowest top is given, with a preference for the named bonds and for low ends. The screened hybrid HSE06 then relaxed that route's ends and band again. The values in the double range-separated hybrid HISS and the long-range corrected hybrid LC-ωPBE are single points on HSE06's structures. The values in r²SCAN+rVV10 and the GGA RPBE are single points on r²SCAN's structures. The periodic images of each stage's fitted dipole are removed by this study's own model of layered dielectrics. Every functional's start, top and end were solved with a search for lower electronic states. This is one step at one site of one model, and another mechanism can be lower. The energies have no vibrations, tunnelling or temperature.", "known_errors": "Against 10 measured activation energies of H₂'s reaction with dangling bonds and of the H's loss, with zero-point terms, HSE06 was 0.35 eV off on average (16% of their size). That missed our marks, but beat predicting no change between like cases. The others' mean misses were: HISS 0.36 eV (17%), r²SCAN 0.39 eV (18%). At the Si and Ge of a channel, its barriers counted from H₂ in the gas were on average 0.33 eV too low (21%), and its energies to free an H atom 0.48 eV too high (18%). Some of the measured barriers count from H₂ dissolved in the oxide, which could move that first error by 0.1 eV (6%) either way. Those are all in Si, SiGe, SiC or SiO₂, and no other material's, passivant's or step's energy was checked. In 162 cases drawn at random, a wider search from another seed found a top over 0.1 eV lower in r²SCAN for 11, by up to 1.05 eV (65% of its barrier). In 124 cases, VASP's r²SCAN barrier on the same structures differed by 0.01 eV on average (0.9%). A site alone was relaxed once from the clean stack's structure, with no search for lower forms. ", "notes": ["In HSE06 and r²SCAN the start reacted as it relaxed, so it was relaxed again with Si7–Cl209 held apart, at about a learned potential's distance. It is no minimum, and energies that count from it depend on that distance.", "In HSE06 and r²SCAN the H that is given off ends bonded to Si7 and Si16, and not as a free atom.", "In HSE06 and r²SCAN an atom over 5 Å away moves by over 0.4 Å between the ends, so the energies may include a change in the stack itself."], "conventions": "The reaction energy is the end's less the start's. Each is this route's own local minimum, with the reactants or the products side by side, and their lowest form can lie well under it. Atoms keep their numbers in the clean stack, but for added ones and the site's own H, which follow those, and z runs across the layers. Each near atom is given in one periodic image, so a bond may cross the cell's edge. An IAO charge is an atom's charge in our DFT code's intrinsic atomic orbitals.", "bonds_in_HSE06": {"broken": ["Si7–Si16", "Cl209–H210"], "formed": ["Si7–Cl209", "Si7–H210", "Si16–H210"]}, "barrier_eV": {"HSE06": 0.58, "HISS": 0.55, "LC-ωPBE": 0.5, "r²SCAN": 0.51, "r²SCAN+rVV10": 0.51, "RPBE": 0.59}, "reverse_barrier_eV": {"HSE06": 1.1, "HISS": 1.17, "LC-ωPBE": 1.06, "r²SCAN": 1.1, "r²SCAN+rVV10": 1.08, "RPBE": 1.02}, "reaction_energy_eV": {"HSE06": -0.52, "HISS": -0.62, "LC-ωPBE": -0.56, "r²SCAN": -0.6, "r²SCAN+rVV10": -0.57, "RPBE": -0.44}, "eV over the neutral dangling bond alone and HCl in the gas": {"start": {"HSE06": 1.03, "HISS": 1.04, "LC-ωPBE": 1.17, "r²SCAN": 0.82, "r²SCAN+rVV10": 0.53, "RPBE": 1.54}, "top": {"HSE06": 1.61, "HISS": 1.59, "LC-ωPBE": 1.67, "r²SCAN": 1.33, "r²SCAN+rVV10": 1.05, "RPBE": 2.12}, "end": {"HSE06": 0.5, "HISS": 0.42, "LC-ωPBE": 0.62, "r²SCAN": 0.22, "r²SCAN+rVV10": -0.03, "RPBE": 1.1}}, "eV over the neutral passivated site alone and a free H atom": {"start": {"HSE06": -0.24, "HISS": -0.11, "LC-ωPBE": 0.03, "r²SCAN": -0.34, "r²SCAN+rVV10": -0.41, "RPBE": -0.24}, "top": {"HSE06": 0.34, "HISS": 0.44, "LC-ωPBE": 0.53, "r²SCAN": 0.17, "r²SCAN+rVV10": 0.11, "RPBE": 0.34}, "end": {"HSE06": -0.76, "HISS": -0.73, "LC-ωPBE": -0.52, "r²SCAN": -0.94, "r²SCAN+rVV10": -0.97, "RPBE": -0.68}}, "reaction_energy_between_the_separated_parts_eV": {"HSE06": 1.27, "HISS": 1.15, "LC-ωPBE": 1.14, "r²SCAN": 1.16, "r²SCAN+rVV10": 0.94, "RPBE": 1.78}, "agreement_of_the_functionals": {"spread_of_the_barrier": "0.09 eV, or 16% of HSE06's barrier", "all_give_the_reaction_energy_one_sign": true}, "paths": {"HSE06": {"distance_along_it_angstrom": [0.0, 0.97, 2.0, 3.25, 4.06, 4.88, 5.78], "uncorrected_energy_eV": [0.0, 0.17, 0.26, 0.58, -0.14, -0.47, -0.52], "lengths_angstrom": {"Si7–Si16": [2.31, 2.31, 2.31, 2.35, 2.63, 3.09, 3.19], "Si7–Cl209": [2.74, 2.69, 2.79, 2.66, 2.16, 2.04, 2.03], "Si7–H210": [2.94, 3.02, 2.75, 1.62, 1.49, 1.49, 1.6], "Si16–H210": [4.69, 4.38, 3.73, 3.07, 2.53, 2.13, 1.73], "Cl209–H210": [1.35, 1.29, 1.29, 1.62, 2.3, 2.74, 2.89]}}, "r²SCAN": {"distance_along_it_angstrom": [0.0, 0.27, 1.53, 2.54, 3.51, 4.73, 5.96], "uncorrected_energy_eV": [0.0, -0.01, 0.2, 0.34, 0.51, -0.5, -0.6], "lengths_angstrom": {"Si7–Si16": [2.31, 2.32, 2.3, 2.31, 2.35, 2.84, 3.19], "Si7–Cl209": [2.74, 2.56, 2.72, 2.88, 2.7, 2.08, 2.04], "Si7–H210": [2.94, 2.86, 3.04, 2.52, 1.62, 1.49, 1.6], "Si16–H210": [4.71, 4.64, 4.3, 3.6, 3.09, 2.3, 1.73], "Cl209–H210": [1.36, 1.41, 1.29, 1.29, 1.61, 2.62, 2.9]}}}, "hydrogen's_vibrations_in_r²SCAN": {"moving_atoms_with_all_others_held": ["H210"], "harmonic_modes_per_cm": {"start": [681, 957, 1773], "top": ["436i", 421, 1432], "end": [606, 871, 1270]}, "zero_point_energy_to_add_eV": {"barrier": {"H": -0.097, "D": -0.068}, "reverse_barrier": {"H": -0.055, "D": -0.039}, "reaction_energy": {"H": -0.041, "D": -0.029}}}, "rates": {"about": "Estimates as (kT/h) exp(−barrier/kT), with any zero-point term above, and with no entropy or tunnelling. They are for atoms that already lie as at that end, so the supply of a reactant isn't in them. A barrier under 0.15 eV has none, nor has a path with no top between its ends, or an end that is held or that lies over a dip. The isotope ratio is from the harmonic partition functions of the modes above. An error of 0.1 eV is a factor of 18 at 125 °C, and of 6 at 400 °C.", "reverse at 125 °C": {"log10_per_second": {"HSE06": -0.3, "HISS": -1.2, "LC-ωPBE": 0.2, "r²SCAN": -0.3, "r²SCAN+rVV10": -0.1, "RPBE": 0.7}, "spread_in_decades": 1.9, "rate_over_that_with_D_for_every_moving_H": 1.7}, "reverse at 400 °C": {"log10_per_second": {"HSE06": 5.3, "HISS": 4.8, "LC-ωPBE": 5.6, "r²SCAN": 5.3, "r²SCAN+rVV10": 5.5, "RPBE": 5.9}, "spread_in_decades": 1.1, "rate_over_that_with_D_for_every_moving_H": 1.5}}, "electrons_in_HSE06": {"gap of Si, eV": 1.13, "start": {"iao_charges": {"Cl209": -0.19, "H210": 0.26, "Si7": 0.02}, "hirshfeld_spins": {"Si7": 0.35, "Cl209": 0.08}, "localised orbitals over the valence edge of Si": [{"eV": 0.6, "spin": "up", "filling": 1.0, "largest_shares": {"Si7": 0.32, "Cl209": 0.07}}]}, "top": {"iao_charges": {"Cl209": -0.23, "H210": 0.07, "Si7": 0.11}, "hirshfeld_spins": {"Cl209": 0.39, "Si7": 0.23, "H210": 0.1, "Si16": 0.08}, "localised orbitals over the valence edge of Si": [{"eV": -0.46, "spin": "up", "filling": 1.0, "largest_shares": {"Cl209": 0.15, "H210": 0.1, "Si7": 0.09, "Si16": 0.08}}, {"eV": 1.13, "spin": "down", "filling": 0.0, "largest_shares": {"Cl209": 0.25, "Si7": 0.16, "H210": 0.14, "Si16": 0.07}}]}, "end": {"iao_charges": {"Cl209": -0.22, "H210": -0.1, "Si7": 0.37}, "hirshfeld_spins": {"Si16": 0.27, "Si7": 0.15, "Si6": 0.05, "Si21": 0.04}, "localised orbitals over the valence edge of Si": [{"eV": 0.77, "spin": "up", "filling": 1.0, "largest_shares": {"Si16": 0.21, "H210": 0.11, "Si7": 0.1, "Si6": 0.04}}]}}, "ends_in_HSE06": {"start": [{"atom": "Cl209", "bonds_angstrom": {"H210": 1.348}}, {"atom": "H210", "bonds_angstrom": {"Cl209": 1.348}}, {"atom": "Si7", "bonds_angstrom": {"Si16": 2.309, "Si15": 2.312, "Si8": 2.361}, "bond_angles_degrees": [114.5, 115.5, 117.8]}], "end": [{"atom": "Cl209", "bonds_angstrom": {"Si7": 2.031}}, {"atom": "H210", "bonds_angstrom": {"Si7": 1.598, "Si16": 1.73}, "bond_angles_degrees": [146.9]}, {"atom": "Si7", "bonds_angstrom": {"H210": 1.598, "Cl209": 2.031, "Si15": 2.332, "Si8": 2.363}, "bond_angles_degrees": [97.9, 103.9, 104.7, 114.8, 116.1, 119.0]}]}, "near_atoms_in_HSE06_angstrom": {"start": {"H210": [0.89, 1.91, -0.9], "Si7": [0.14, 0.68, 1.67], "Cl209": [-0.1, 1.0, -1.04], "O186": [-0.47, -1.76, -1.77], "O175": [-2.26, -1.59, 0.13], "O146": [2.13, -1.0, -1.83], "Si128": [-2.04, -1.56, -1.48], "Si16": [0.93, -1.33, 2.49], "Si8": [1.77, 2.37, 1.38], "Si116": [0.92, -1.8, -2.58], "Si15": [-1.9, 1.43, 2.44], "O167": [-2.63, -0.17, -2.07], "O185": [1.93, 2.79, -0.27], "Si6": [1.99, -3.07, 1.29], "O170": [-1.14, 3.38, -2.28], "O159": [-0.08, 1.5, -4.03], "O161": [-2.88, 3.19, -0.28], "Si24": [2.28, -0.01, 3.87], "Si140": [-1.19, 2.65, -3.73], "Si21": [-0.47, -2.65, 3.88], "Si23": [-0.62, 2.78, 3.9], "O155": [-0.8, 4.84, -0.09], "Si129": [3.03, 3.82, -0.97], "O199": [3.94, 2.94, -1.98]}, "top, those over 0.1 Å from the start": {"H210": [0.0, 0.0, 0.0], "Si7": [0.13, 0.57, 1.51], "Cl209": [-0.26, 1.2, -1.05], "O185": [2.05, 2.87, -0.24]}, "end, those over 0.1 Å from the start": {"H210": [0.3, -0.5, 1.55], "Si7": [-0.03, 1.02, 1.18], "Cl209": [-0.26, 1.03, -0.83], "Si16": [1.03, -1.59, 2.67], "Si8": [1.82, 2.49, 1.3], "O185": [2.1, 2.97, -0.25], "Si21": [-0.5, -2.74, 3.97], "Si129": [3.15, 3.92, -1.04], "O199": [3.98, 3.02, -2.09]}}, "other_routes_in_r²SCAN": ["Its top lies 0.11 eV over the given one's."], "run_times": ["r²SCAN relaxation in our DFT code (208 atoms): 37 s on 16 vCPUs (AMD EPYC).", "r²SCAN single point with a search for lower states in our DFT code, 6 runs (207 to 209 atoms): 67 to 235 s each on 16 vCPUs (AMD EPYC, Intel Xeon).", "sketches of the reaction's routes from a model of springs: 4 s on 2 vCPUs (AMD EPYC).", "searches for saddles and their ends with a learned potential, and not DFT (209 atoms): 40 s on one shared H100.", "r²SCAN single point in our DFT code, 3 runs (209 atoms): 67 to 93 s each on 16 vCPUs (Intel Xeon).", "r²SCAN relaxation of a reaction's end in our DFT code, 10 runs (207 to 209 atoms): 101 to 261 s each on 16 vCPUs (AMD EPYC, Intel Xeon, Intel Xeon 6975P-C).", "r²SCAN elastic band in our DFT code, 2 runs (209 atoms): 1,992 to 4,978 s each on 16 vCPUs (Intel Xeon).", "HSE06 relaxation in our DFT code (208 atoms): 17 s on one H200.", "HSE06 single point with a search for lower states in our DFT code (208 atoms): 27 s on one H200.", "HSE06 relaxation of a reaction's end in our DFT code, 2 runs (209 atoms): 1,257 to 1,680 s each on 16 vCPUs (Intel Xeon).", "HSE06 relaxation of a reaction's end in our DFT code, 3 runs (207 to 209 atoms): 13 to 22 s each on one H100.", "HSE06 elastic band in our DFT code (209 atoms): 196 s on one H100.", "HSE06 single point with a search for lower states in our DFT code, 5 runs (207 to 209 atoms): 27 to 45 s each on one H100.", "HISS single point with a search for lower states in our DFT code, 4 runs (208 to 209 atoms): 41 to 51 s each on one H100.", "HISS single point with a search for lower states in our DFT code, 2 runs (207 to 208 atoms): 48 to 50 s each on one H200.", "RPBE single point with a search for lower states in our DFT code, 6 runs (207 to 209 atoms): 53 to 217 s each on 16 vCPUs (AMD EPYC, Intel Xeon).", "r²SCAN+rVV10 single point with a search for lower states in our DFT code, 6 runs (207 to 209 atoms): 80 to 244 s each on 16 vCPUs (AMD EPYC, Intel Xeon).", "LC-ωPBE single point with a search for lower states in our DFT code, 4 runs (208 to 209 atoms): 56 to 82 s each on one H100.", "LC-ωPBE single point with a search for lower states in our DFT code, 2 runs (207 to 208 atoms): 59 to 60 s each on one H200.", "r²SCAN displacements of hydrogen in our DFT code, 3 runs (209 atoms): 177 to 489 s each on 16 vCPUs (AMD EPYC, Intel Xeon, Intel Xeon Platinum 8375C)."]}